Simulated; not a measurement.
{"title": "Diffusion of In through Ni₂Si, by Ni vacancies", "series": ["Guests in Ni₂Si, on the Ni site", "In in silicides, on a metal's site"], "method": "Plane-wave PAW DFT in our DFT code, in a neutral periodic cell of the ideal crystal, of fixed size, at 0 K, with no zero-point energy or spin–orbit coupling. The learned potential PET-OMat-S 1.0 proposed starting structures, and gives none of the values. r²SCAN relaxed them with quicker settings: a 2×2×2 k-mesh, a smearing of 0.2 eV, coarser grids, larger cores for a host's late metals, and plane waves that fade out around 390 eV. r²SCAN's energies are single points at those structures, on a 7×7×6 mesh (interpolated from a coarser one) with that cutoff at 510 eV and a search for lower electronic and magnetic states, and are extrapolated from a smearing of 0.1 eV to none. PBEsol, RPBE and optB86b-vdW gave single points on the coarse mesh, with spin only where r²SCAN has moments and with those structures stretched to each one's own lattice, and take r²SCAN's correction for the mesh.", "search": "The potential found 49 forms and tried 112 paths between them. r²SCAN then made 37 relaxations, screened the saddles that could matter by single points, and made 21 climbing-image elastic bands, from bent starts. No saddle's vibrations were calculated. The search allows one vacancy, within 4.6 Å of the guest, and at most one host atom on a wrong site, so it leaves out clusters of vacancies. This is diffusion through the perfect lattice, while in a real film grain boundaries are often much faster.", "definitions": "The migration barrier is the highest saddle of the lowest path found on which the guest can travel without end, over the defect's lowest form. The pair has to travel as a whole, so the vacancy must also get round the guest, or leave it and come back. A binding energy is positive where the two attract. The activation energies are the highest saddle over the lone guest on its site, with and without the cost of making the vacancy, and hold at low temperature while few guests are paired. But where a vacancy costs less than the binding energy, most guests on these sites are paired in equilibrium, so the one with equilibrium vacancies counts from the pair, and equals the migration barrier. Clusters aren't allowed for. A guest that prefers another sort of site has to pay that difference too. A removed host atom goes to a reservoir at either of two limits. Each is where the host meets that pure element (face-centred cubic Ni; diamond-cubic Si) or, if that comes first, where the other element's vacancies cost nothing. Each method has its own limits, which are named as in r²SCAN. These are outer bounds, which ignore antisites, the host's other compounds and any that the guest would form. A relaxation volume is by how much the defect would swell the crystal at a fixed shape (which the bulk modulus also assumes), and directions are on the conventional cell's three axes.", "known_errors": "Against measurements, the main method's activation energies with equilibrium vacancies, taken at a pure element's chemical potential or midway between the two and not at these records' narrower limits, were 51% off on average (2.25 eV, and at worst 101% too high, for Mo in MoSi₂) for 10 cases in TiC, ZrC, NbC, NiAl, MoSi₂, TiSi₂, CoSi₂ and TiN, and 9 were too high. That misses our mark for the values. The other functionals erred alike. The cell's size and the search's limits explain a part. The rest, which wasn't tested, is probably that real samples are off stoichiometry, and diffuse by clusters of defects or along boundaries. So diffusion in a real film may be many decades faster. The barrier wasn't checked apart from the other terms. In tests, a final mesh 1.6 times as dense moved 9 barriers by 0.01 eV on average (0.4% of their size, and 0.03 eV at most), and 21 vacancies' formation energies by 0.03 eV on average (1.4% of their size, and 0.13 eV at most). Cells of twice the size moved 14 barriers by 0.09 eV on average (3.0% of their size, and 0.39 eV at most), and 12 vacancies' formation energies by 0.07 eV on average (2.3% of their size, and 0.29 eV at most). VASP in our DFT code's place moved 7 barriers by 0.01 eV on average (0.3% of their size, and 0.02 eV at most), and 4 vacancies' formation energies by 0.01 eV on average (0.3% of their size, and 0.02 eV at most). The search can miss a lower path or form. Of 53 routes that a test searched again, twice as hard and with other potentials, 4 ended with a saddle or a resting form over 0.1 eV lower, and 2 with one that much higher, by up to 23% of the barrier. Binding energies are less sure in proportion. The denser mesh moved 7 of them by 0.03 eV on average (9% of their size, and 0.06 eV at most), and the larger cells moved 10 by 0.04 eV (10%, and 0.14 eV at most).", "host": {"name": "Ni₂Si", "structure": "Co₂Si type", "space_group": "Pnma (62)", "r²SCAN lattice constants, Å": [4.93, 3.698, 7.01], "r²SCAN bulk modulus, GPa": 219, "supercell": "96 sites, at least 10.19 Å from their images", "formation energy, eV per atom": {"r²SCAN": -0.53, "PBEsol": -0.62, "RPBE": -0.51, "optB86b-vdW": -0.54}, "r²SCAN mean Bader charges, e": {"Ni": -0.28, "Si": 0.56}, "r²SCAN chemical potentials, in eV from the pure elements'": {"Ni-rich": {"Ni": 0.0, "Si": -1.58}, "Si-rich": {"Ni": -0.79, "Si": 0.0}}}, "values": {"migration barrier, eV": {"r²SCAN": 1.46, "PBEsol": 1.55, "RPBE": 1.24, "optB86b-vdW": 1.38}, "vacancy's formation energy, eV": {"against pure Ni": {"r²SCAN": 1.15, "PBEsol": 1.26, "RPBE": 1.13, "optB86b-vdW": 1.16}, "Ni-rich": {"r²SCAN": 1.15, "PBEsol": 1.26, "RPBE": 1.13, "optB86b-vdW": 1.16}, "Si-rich": {"r²SCAN": 0.36, "PBEsol": 0.32, "RPBE": 0.36, "optB86b-vdW": 0.36}}, "activation energy with equilibrium vacancies, eV": {"Ni-rich": {"r²SCAN": 2.19, "PBEsol": 2.37, "RPBE": 1.99, "optB86b-vdW": 2.14}, "Si-rich": {"r²SCAN": 1.46, "PBEsol": 1.55, "RPBE": 1.24, "optB86b-vdW": 1.38}}, "binding energy of the lowest pair, eV": {"r²SCAN": 0.43, "PBEsol": 0.44, "RPBE": 0.38, "optB86b-vdW": 0.41}, "activation energy at a fixed concentration of vacancies, eV": {"r²SCAN": 1.03, "PBEsol": 1.11, "RPBE": 0.86, "optB86b-vdW": 0.97}, "the path's highest hop that moves the guest": {"in which": "the guest moves 2.21 Å", "its top over the lowest pair, eV": {"r²SCAN": 1.09, "PBEsol": 1.03, "RPBE": 0.96, "optB86b-vdW": 1.03}}, "directions": "That barrier is for travel along [1 0 0] or any equivalent. A vacancy that goes further than 4.6 Å from the guest wasn't tried, and might open more directions at that barrier.", "migration barrier within the (0 0 1) plane or any equivalent (an upper bound), eV": {"r²SCAN": 1.48, "PBEsol": 1.55, "RPBE": 1.26, "optB86b-vdW": 1.39}, "migration barrier in all three dimensions (an upper bound), eV": {"r²SCAN": 1.72, "PBEsol": 1.68, "RPBE": 1.52, "optB86b-vdW": 1.62}, "agreement": "r²SCAN, PBEsol, RPBE and optB86b-vdW put the migration barrier from 1.24 to 1.55 eV, a spread of 21% of r²SCAN's value."}, "rates": {"about": "Each is log₁₀ of a rate in s⁻¹, as ν exp(−E/kT) with that functional's energy. ν is 3.7 THz, the frequency in a sine-shaped well of the limiting hop's r²SCAN height, length and mass. That leaves out the entropy and the number of equivalent hops, which can add two or more decades, and an error of 0.1 eV is 0.75 decades at 400 °C.", "one pair's passages over the highest saddle": {"100 °C": {"r²SCAN": -7.2, "PBEsol": -8.4, "RPBE": -4.2, "optB86b-vdW": -6.1}, "400 °C": {"r²SCAN": 1.6, "PBEsol": 1.0, "RPBE": 3.3, "optB86b-vdW": 2.2}, "800 °C": {"r²SCAN": 5.7, "PBEsol": 5.3, "RPBE": 6.7, "optB86b-vdW": 6.1}}}, "the lowest form, in r²SCAN": {"form": "The guest is on a site of Ni, 0.14 Å from its centre. Empty site: Ni (4.0 Å from the guest).", "guest's nearest atoms' distances, Å": {"Ni": [2.56, 2.59, 2.61, 2.62, 2.63, 2.64, 2.65, 2.76, 3.19], "Si": [2.63, 2.66, 2.66, 2.71, 2.81, 3.3]}, "guest's Bader charge, e": 0.68, "guest's Bader volume, Å³": 13.3, "guest's moment, μB": 0.0, "relaxation volume, Å³": 6.3, "atoms around the guest (x y z from it, Å)": "Ni 1.62 -1.71 -1.01; Ni -2.50 0.14 0.65; Ni 0.72 0.11 2.51; Ni -1.07 -1.75 1.62; Ni 2.53 0.12 0.68; Si -1.42 2.12 -0.64; Ni -1.93 0.20 -1.80; Ni 1.51 1.94 -0.99; Si 1.36 -1.83 1.37; Si 1.09 0.13 -2.42; Si -1.87 -1.82 -0.72; Ni -0.99 1.99 1.64; Si 1.36 2.04 1.36; Ni -0.39 -1.66 -2.69; Si -1.57 0.12 2.90; Ni -0.38 1.95 -2.78; Ni 0.00 -3.42 -0.05"}, "the highest saddle, in r²SCAN": {"on a hop in which": "an atom of Ni moves 2.61 Å", "that atom's nearest atoms' distances, Å": {"Si": [2.15, 2.19, 2.2], "Ni": [2.5, 2.59, 2.67, 2.71]}, "guest's nearest atoms' distances, Å": {"Ni": [2.55, 2.59, 2.6, 2.62, 2.63, 2.66, 2.66, 2.69, 3.3], "Si": [2.57, 2.6, 2.64, 2.7, 2.71, 3.27]}, "guest's Bader charge, e": 0.64, "guest's Bader volume, Å³": 13.1, "guest's moment, μB": 0.0, "relaxation volume, Å³": 11.5, "atoms around the guest (x y z from it, Å)": "Ni 1.50 -1.79 -1.04; Si -1.51 -1.96 -0.67; Ni -2.50 0.09 0.68; Si -1.47 2.04 -0.64; Ni 2.53 0.01 0.60; Ni 1.48 1.85 -1.12; Ni 0.80 0.11 2.50; Si 1.39 1.94 1.13; Ni -1.03 -1.84 1.62; Ni -0.91 1.90 1.63; Ni -2.00 0.05 -1.79; Si 1.36 -1.89 1.36; Si 1.07 0.01 -2.49; Si -1.54 0.06 2.88; Ni -0.45 -1.69 -2.79; Ni -0.44 1.82 -2.79"}, "path": {"about": "Energies here are r²SCAN's with the quicker settings, over form A, which is the lowest with the final ones. These hops can be repeated without end, and each round advances the guest by 2.47 Å along [1 0 0] on average.", "forms": {"A": {"energy, eV": 0.0, "form": "The guest is on a site of Ni, 0.14 Å from its centre. Empty site: Ni (4.0 Å from the guest)."}, "B": {"energy, eV": 0.11, "form": "The guest is on a site of Ni, 0.18 Å from its centre. Empty site: Ni (2.4 Å from the guest)."}, "C": {"energy, eV": 0.36, "form": "The guest is on a site of Ni, 0.21 Å from its centre. Empty site: Ni (2.5 Å from the guest)."}, "D": {"energy, eV": 0.45, "form": "The guest is on a site of Ni, 0.07 Å from its centre. Empty site: Ni (3.7 Å from the guest)."}, "E": {"energy, eV": 0.31, "form": "The guest is on a site of Ni, 0.09 Å from its centre. Empty site: Ni (4.4 Å from the guest)."}, "F": {"energy, eV": 0.36, "form": "The guest is on a site of Ni, 0.06 Å from its centre. Empty site: Ni (4.4 Å from the guest)."}, "G": {"energy, eV": 0.16, "form": "The guest is on a site of Ni, 0.34 Å from its centre. Empty site: Ni (2.2 Å from the guest)."}, "H": {"energy, eV": 0.26, "form": "The guest is on a site of Ni, 0.18 Å from its centre. Empty site: Ni (2.4 Å from the guest)."}}, "hops": [{"from": "B", "to": "C", "in which": "an atom of Ni moves 2.6 Å", "top, eV": 1.29}, {"from": "C", "to": "D", "in which": "an atom of Ni moves 2.57 Å", "top, eV": 1.29}, {"from": "D", "to": "E", "in which": "an atom of Ni moves 2.4 Å", "top, eV": 1.43}, {"from": "E", "to": "F", "in which": "an atom of Ni moves 2.61 Å", "top, eV": 1.46}, {"from": "F", "to": "G", "in which": "an atom of Ni moves 2.5 Å", "top, eV": 1.11}, {"from": "G", "to": "H", "in which": "an atom of Ni moves 2.59 Å", "top, eV": 1.44}, {"from": "H", "to": "B", "in which": "the guest moves 2.21 Å", "top, eV": 1.12}]}, "run_times": ["r²SCAN relaxation of the perfect supercell, in our DFT code (96 atoms): 31 s on 16 vCPUs (AMD EPYC).", "r²SCAN single points at the full cutoff, on the fine mesh with a search for lower electronic states, and on the coarse mesh, in our DFT code, 14 runs (95 to 96 atoms): 29 to 46 s each on one H100.", "single points in PBEsol, RPBE, optB86b-vdW, in our DFT code, 4 runs (95 to 96 atoms): 10 to 58 s each on one H100.", "relaxations of a reference crystal or molecule in each functional, in our DFT code, 8 runs (1 to 12 atoms): 6 to 52 s each on 8 vCPUs (AMD EPYC).", "a search for forms and paths with the learned potential PET-OMat-S 1.0, which only proposes structures (95 atoms): 460 s on 8 vCPUs (Intel Xeon).", "a stretch of the search for the lowest path, which is many r²SCAN relaxations and elastic bands, in our DFT code (95 atoms): 283 s on one H100.", "a search for single sites' forms with the learned potential PET-OMat-S 1.0, which only proposes structures, 2 runs (95 to 96 atoms): 63 to 501 s each on 4 vCPUs (AMD EPYC).", "r²SCAN relaxations of one site, in our DFT code, 2 runs (95 to 96 atoms): 90 to 171 s each on 8 vCPUs (AMD EPYC, Intel Xeon 6975P-C)."]}